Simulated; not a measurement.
{"formula": "Ca5LaAu6", "space_group": "Cmmm", "property": "optical response and colour of a metal", "method": {"name": "r²SCAN", "program": "dft", "known_error": "In our tests on 21 metals, its reflectance near 633 nm missed the measured one by 4 percentage points in the median, but by 19 to 28 in copper, TiN and AuAl₂, and in an earlier test by 38 in VN."}, "notes": ["The spectrum is that of independent particles, without local fields or spin–orbit coupling. The free electrons' damping isn't calculated, but taken as 0.1 eV. The transitions between bands are smeared by 0.1 eV, and their lifetimes, which would smooth peaks and dips, are left out.", "A reflectance is a flat surface's at normal incidence, and the colour is that of its mirror reflection in daylight. They and ε are means over polarisations. The film is free-standing and has that mean ε, and the sunlight is AM1.5G. The sphere is far smaller than the wavelength, and a value for a range is a mean over photon energy. The dip is the lowest clear local minimum from 390 to 750 nm, and its place is only rough.", "r²SCAN puts the filled d bands of Au too high, so any transitions from them begin too low, in a true metal by some tenths of an eV. r²SCAN misplaces the f levels of La, so the transitions from or to them are unreliable.", "The lowest plasmon is taken as the first energy at which ε₁ rises through zero with an ε₂ under 2, or under 5 if that zero is sharp. The strongest peak of energy loss can lie far higher."], "values": {"unscreened_plasma_energy_of_free_electrons_eV": 4.87, "least_unscreened_plasma_energy_over_polarisations_eV": 4.64, "polarisation_of_plasmon_and_onset": "none, as they are those of the mean ε", "lowest_plasmon_eV": 2.48, "interband_onset_eV": null, "width_of_clear_window_above_plasmon_eV": 0.0, "reflectance_percent": {"450 nm": 28, "550 nm": 58, "633 nm": 69, "650 nm": 69}, "permittivity_at_633_nm": {"ε1": -7.3, "ε2": 5.4}, "dip_in_reflectance": {"wavelength_nm": 490, "reflectance_percent": 21}, "interband_ε2": {"0.5 eV": 76, "0.75 eV": 25, "1 eV": 12, "1.25 eV": 7.4, "1.5 eV": 6.2, "2 eV": 4.7, "3 eV": 8.2, "5 eV": 6.1}, "plasmonic_quality_−ε1/ε2_at_633_nm": 1.4, "colour_CIELAB": {"L*": 79, "a*": 9, "b*": 32, "C*": 33}, "sunlight_absorbed_by_an_opaque_piece_percent": 32, "daylight_through_a_10_nm_film_percent": 65, "width_of_hyperbolic_range_eV": 0.0, "absorption_of_a_small_sphere_in_water_um2_per_um3": {"400 to 700 nm": 37, "700 to 1350 nm": 5.3}, "mean_interband_ε2_from_800_to_2500_nm": 19}, "structure": {"cell": {"a": 5.159, "b": 15.437, "c": 7.245}, "sites": [["Ca", "2a", 0, 0, 0], ["Ca", "4i", 0, 0.3337, 0], ["Ca", "4j", 0, 0.3296, 0.5], ["La", "2d", 0, 0, 0.5], ["Au", "4l", 0, 0.5, 0.2511], ["Au", "8n", 0, 0.166, 0.2463]], "relaxed_in": "r²SCAN", "starting_structure": "a calculated one from the Alexandria database"}, "ground_state": {"method": "r²SCAN", "program": "dft", "energy_above_hull_meV_per_atom": 34, "magnetic_order": "none"}, "notes_on_the_results": {"notes": ["The free electrons' plasma energy is 4.87 eV (4.9 along a, 4.6 along b and 5.1 along c). With the transitions between bands, the lowest plasmon lies at 2.48 eV, where the mean ε₁ rises through zero and ε₂, with the free electrons' part, is 3.0. With such a loss a zero counts only if its width is under a fifth of its energy, and this one's width is 0.37 eV. By axis, the lowest plasmons are: 2.49 eV along a, 2.49 eV along b and 2.45 eV along c.", "Up to 8 eV, the mean ε₂ of the transitions between bands has local peaks of 8.2 at 3.0 eV, 6.2 at 5.0 eV and 4.8 at 7.4 eV. It is already over 1 at 0.3 eV, the lowest energy that is looked at, so no onset is given. It is over 1 at the plasmon, so no clear window, in which it would stay under 1, opens there.", "At 633 nm, depending on the polarisation, it reflects 68% along a, 70% along b and 68% along c, a contrast of 2 points.", "Between 0.5 and 5 eV, a small sphere of it in water absorbs with its most prominent peak at 2.30 eV, where its cross-section for each volume is 79 μm² per μm³ and ε is −3.2 + 2.9i for the polarisation that absorbs most. The sphere's plasmon needs ε₁ near −3.5 and a small ε₂.", "From 5.01 eV to 5.22 eV, ε₁ is negative for one polarisation and positive for another, and that is the widest of several such stretches. But to count as hyperbolic it has to be larger in size than ε₂ in both, and no such range is 0.05 eV wide. Within that stretch it comes nearest at 5.08 eV, where ε is 0.35 + 6.0i along a, 0.31 + 5.9i along b and −0.36 + 5.7i along c."]}, "run_times": {"this_property": ["r²SCAN single point with independent-particle optics (12 atoms, 192 k-points, 96-point k-mesh for the optics, 207 bands, k·p interpolation between the k-points): 2.3 min on 4 vCPUs (AMD EPYC)."]}}